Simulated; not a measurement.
{"formula": "TmAs", "space_group": "Fm-3m", "property": "relaxed structure and ground state", "method": {"name": "PBE", "program": "our DFT code", "in_general": "The crystal is relaxed with density functional theory in our DFT code, a plane-wave PAW code, using PBE, a GGA functional, with spin. DFT starts from a learned potential's guess (PET-MAD or PET-OMat) where that lies near the starting structure, and from the starting structure too where the guess goes far. A few collinear magnetic orders are tried wherever a moment survives, and the relaxation keeps the starting symmetry unless such an order lowers it. All this is at 0 K, for perfectly ordered crystals, without zero-point energy, spin–orbit coupling, a Hubbard U or long-range dispersion forces.", "caveats": ["Holding 4f in the core can leave false steps in formation energy against La and Lu, which keep it in the valence. We haven't measured them in PBE. A frozen 4f shell overstates the lanthanides' contraction. In our r²SCAN tests against measured cells, insulators' volumes were typically 2% too large with Pr or Nd and 1 to 2% too small with Dy to Tm, against 0.5% too large with Y, La or Lu.", "Our PAW files hold the 4f electrons of Tm in the core, as those of a trivalent ion, so its 4f moments and levels are left out unless a method treats that shell by name."]}, "notes": ["Tm is calculated as trivalent, with its 4f electrons held in the core, so their moment and levels are left out. Its PAW file is pslibrary's, regenerated by Quantum ESPRESSO 7.5's atomic code with an added f projector that was set by agreement with VASP.", "Holding 4f in the core can leave false steps in formation energy against La and Lu, which keep it in the valence. We haven't measured them in PBE. A frozen 4f shell overstates the lanthanides' contraction. In our r²SCAN tests against measured cells, insulators' volumes were typically 2% too large with Pr or Nd and 1 to 2% too small with Dy to Tm, against 0.5% too large with Y, La or Lu."], "values": {"volume_Å3_per_atom": 23.61, "density_g_per_cm3": 8.57, "formation_energy_eV_per_atom": -1.51, "band_gap_eV": 0.0, "magnetic_order_without_4f_moments": "none"}, "structure": {"cell": {"a": 5.738}, "sites": [["Tm", "4a", 0, 0, 0], ["As", "4b", 0.5, 0.5, 0.5]], "relaxed_in": "PBE", "starting_structure": "a measured one from the Crystallography Open Database", "before_relaxation": {"space_group": "Fm-3m", "cell": {"a": 5.711}, "sites": [["Tm", "4a", 0, 0, 0], ["As", "4b", 0.5, 0.5, 0.5]]}}, "measured": ["Measured at an unlisted temperature: a = 5.711 Å (Wyckoff, Crystal Structures, volume 1, 1963; COD 9008750). The relaxed volume is 1.4% larger."], "notes_on_the_results": {"notes": ["Relaxed TmAs: space group Fm-3m, 2 atoms in the primitive cell, 23.61 Å³ per atom, 8.57 g/cm³", "Neighbours: Tm has 6 As at 2.87 Å [TmAs₆ octahedron]. As has 6 Tm at 2.87 Å.", "Formation energy: −1.510 eV per atom, from hcp Tm (space group P6_3/mmc) and grey As (space group R-3m).", "Magnetism: no moments. No lower state came from starting with parallel spins. Tm's 4f moment is left out, since its 4f electrons are held in the core.", "Band gap (PBE): none, so it is a metal. Its electrons could fill whole bands, but these overlap the next by at least 0.99 eV. The density of states at the Fermi level, averaged over about 0.1 eV, is 0.11 per eV per atom."]}, "run_times": {"this_calculation": ["Our DFT code, PBE single point, 4 runs (2 atoms): from 1 s (6×6×6 k-mesh, spin-polarised) to 2 s (11×11×11 k-mesh, spin-polarised, light settings) on 4 vCPUs (AMD EPYC), summing to 6 s.", "Our DFT code, PBE relaxation, 2 runs (2 atoms, 4 steps): 5 s (16×16×16 k-mesh) and 7 s (2,000 k-points) on 4 vCPUs.", "Our DFT code, PBE single point with band energies (2 atoms, 1,024 k-points, bands at 145 k-points): 2 s on 4 vCPUs (AMD EPYC).", "Together these used 80 vCPU-seconds."]}}